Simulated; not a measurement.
{"formula": "Hf2NiIr3Si4", "space_group": "P-4m2", "property": "Bader charges", "method": {"name": "r²SCAN, with Bader's analysis of the density", "program": "our DFT code", "known_error": "In our tests on over 100 crystals, our DFT code's and VASP's mean charges of an element differed by 0.01 e in the median, and by about 0.3 e at most, in perchlorates, where our DFT code's match a calculation with all the electrons."}, "notes": ["Sites are numbered by element in the order of the structure's list, and are given only where an element's atoms differ by 0.05 e or more.", "A Bader charge is not an oxidation state: in a salt it's usually smaller, and in an alloy it also counts how the atoms share the space.", "Our own script averages the atoms' charges, and gives any maximum of the density on a bond between two like atoms of a non-metal or metalloid to those atoms.", "Electrons between the atoms, as in an electride, count as an atom's unless the density has a maximum there.", "The values leave out spin–orbit coupling."], "values": {"mean_charges_e": {"Hf": 1.82, "Ni": -0.3, "Ir": -2.47, "Si": 1.02}, "charges_of_unlike_sites_e": {"Ir1": -2.06, "Ir2": -2.68, "Si1": 1.42, "Si2": 1.44, "Si3": 0.61}, "mean_basin_volumes_Å3": {"Hf": 13.5, "Ni": 11.8, "Ir": 23.7, "Si": 10.2}}, "structure": {"cell": {"a": 3.778, "c": 10.551}, "sites": [["Hf", "2g", 0, 0.5, 0.2236], ["Ni", "1a", 0, 0, 0], ["Ir", "1b", 0.5, 0.5, 0], ["Ir", "2g", 0, 0.5, 0.6412], ["Si", "1c", 0.5, 0.5, 0.5], ["Si", "1d", 0, 0, 0.5], ["Si", "2g", 0, 0.5, 0.8633]], "relaxed_in": "r²SCAN", "starting_structure": "a calculated one from the Alexandria database"}, "ground_state": {"method": "r²SCAN", "program": "our DFT code", "energy_above_hull_meV_per_atom": 81, "magnetic_order": "none"}, "run_times": {"this_property": ["Our DFT code, r²SCAN single point with Bader charges (10 atoms, 588 k-points): 50 s on 4 vCPUs (AMD EPYC)."]}}